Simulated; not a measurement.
{"material": "Zn0.67Mg0.33O with Ca on 4.17% of the cation sites, stress-free", "wanted": "its permittivity, stiffness and piezoelectric constants", "series": ["Wurtzites with 2 Ca on cation sites, in a cell of 48 formula units, stress-free: the host changes", "Zn0.67Mg0.33O with 2 X on cation sites, in a cell of 48 formula units, stress-free: the element X changes", "Zn0.67Mg0.33O with n Ca on cation sites, in a cell of 48 formula units, stress-free: the number n changes"], "method": "Plane-wave PAW DFT in our DFT code, at 0 K, in a neutral periodic cell of 48 formula units, Zn30Mg16Ca2O48, with a smooth cutoff centred at 570 eV (510 in HSE06). Structures were searched with the learned potential PET-MAD, and relaxed on the forces of r²SCAN+rVV10. The cations are in one fixed quasi-random arrangement. The cell's a and c are relaxed, and it keeps its hexagonal shape. Values in r²SCAN, PBEsol, LDA and HSE06 are each relaxed again in that functional, on its own lattice. Gaps are between the last filled and the first empty level on four k-points that include Γ, after a search for lower electronic states. Optical permittivities and Born charges are by perturbation theory, on k-points that our DFT code refines. The ions' harmonic response, the stiffness and the Berry phases are by finite differences on a shifted 2×2×2 k-mesh, and in HSE06 on those four points.", "definitions": "Permittivities are relative and at fixed strain, stiffnesses are at fixed field, and piezoelectric constants are the proper ones. All are those of one domain, with no part from moving walls, hopping defects or a change of phase. Axis 3 is c, from a cation to the anion that it bonds along c, and the tensors are averaged about it. d33f = e33/C33 and e31f = e31 − e33·C13/C33 are a clamped film's, kt² = e33²/(e33² + ε₀·ε33·C33), and the sound speed is the longitudinal one at open circuit. The effective polar frequency is that at which one vibration with all the Born charges' strength would give the ions' part of the permittivity. The shifts are means along axis 3, for a field or a strain along it, and linearity is tested only there. Coordinations are Hoppe's effective ones.", "known_errors": ["Mean errors of r²SCAN+rVV10 against measurements at room temperature, with marks that were set beforehand: undoped wurtzites' stiffness, 5% on 15 values (mark 10%); undoped wurtzites' piezoelectric constants, 17% on 6 values (mark 20%); undoped wurtzites' static permittivity, 8% on 5 values (mark 15%); d33 in wurtzite alloys other than AlScN, 57% on 4 values (mark 30%), which misses; their gain in d33, 37% on 6 changes with doping (mark 50%); wurtzites' optical permittivity, 12% on 11 values (mark 10%) and 37% on 5 changes with doping (mark 50%), which misses.", "For ZnO and its alloys alone, the sizes were off by these amounts: static permittivity +12 to +18% (2 values); constants e +9 to +43% (3 values); constants d +71 to +122% (2 values); stiffness −19 to +14% (5 values); optical permittivity +13 to +20% (7 values).", "Most alloys' measured values are films' or resonators', and laboratories differ by up to about half, so that error may not all be the method's. Strained films, GaN's piezoelectric constants and hosts other than AlN, GaN and ZnO weren't checked against measurements.", "Against denser k-meshes, in three alloys, the semilocal permittivities, stiffnesses and e33 moved by 0.2% at most, and the shears' e by under 2%.", "In 8 polar cells VASP, along our DFT code's patterns of shifts, differed on average by 12.6% in the ions' part of ε33, 1.2% in e33 and 0.3% in C33.", "In 12 nitride alloys, the standard deviation between two or three quasi-random arrangements was 0 to 8% in e33, 1 to 12% in d33f and 0 to 5% in ε33."], "phases": {"wurtzite": {"static_permittivity_33": {"r²SCAN+rVV10": 8.37, "r²SCAN": 8.45, "PBEsol": 9.11, "LDA": 8.61, "HSE06": 8.19}, "static_permittivity_11": {"r²SCAN+rVV10": 7.23, "r²SCAN": 7.31, "PBEsol": 7.92, "LDA": 7.5, "HSE06": 7.05}, "optical_permittivity_33": {"r²SCAN+rVV10": 3.68, "r²SCAN": 3.66, "PBEsol": 4.12, "LDA": 4.03, "HSE06": 3.36}, "optical_permittivity_11": {"r²SCAN+rVV10": 3.62, "r²SCAN": 3.59, "PBEsol": 4.03, "LDA": 3.95, "HSE06": 3.31}, "e33_C_per_m2": {"r²SCAN+rVV10": 1.56, "r²SCAN": 1.48, "PBEsol": 1.47, "LDA": 1.55, "HSE06": 1.4}, "e31_C_per_m2": {"r²SCAN+rVV10": -0.66, "r²SCAN": -0.63, "PBEsol": -0.63, "LDA": -0.67, "HSE06": -0.59}, "e15_C_per_m2": {"r²SCAN+rVV10": -0.47, "r²SCAN": -0.45, "PBEsol": -0.45, "LDA": -0.48, "HSE06": -0.42}, "d33_pm_per_V": {"r²SCAN+rVV10": 19.2, "r²SCAN": 17.2, "PBEsol": 18.0, "LDA": 18.5, "HSE06": 14.9}, "d31_pm_per_V": {"r²SCAN+rVV10": -8.5, "r²SCAN": -7.7, "PBEsol": -8.1, "LDA": -8.3, "HSE06": -6.6}, "d15_pm_per_V": {"r²SCAN+rVV10": -11.2, "r²SCAN": -10.5, "PBEsol": -11.4, "LDA": -11.7, "HSE06": -9.0}, "d33f_pm_per_V": {"r²SCAN+rVV10": 8.78, "r²SCAN": 8.28, "PBEsol": 8.52, "LDA": 8.37, "HSE06": 7.7}, "e31f_C_per_m2": {"r²SCAN+rVV10": -1.62, "r²SCAN": -1.5, "PBEsol": -1.5, "LDA": -1.62, "HSE06": -1.35}, "thickness_coupling_kt2_percent": {"r²SCAN+rVV10": 15.6, "r²SCAN": 14.1, "PBEsol": 13.4, "LDA": 14.6, "HSE06": 12.9}, "C33_GPa": {"r²SCAN+rVV10": 177, "r²SCAN": 179, "PBEsol": 173, "LDA": 186, "HSE06": 181}, "C11_GPa": {"r²SCAN+rVV10": 201, "r²SCAN": 200, "PBEsol": 191, "LDA": 207, "HSE06": 202}, "C12_GPa": {"r²SCAN+rVV10": 122, "r²SCAN": 117, "PBEsol": 113, "LDA": 126, "HSE06": 112}, "C13_GPa": {"r²SCAN+rVV10": 109, "r²SCAN": 104, "PBEsol": 101, "LDA": 113, "HSE06": 99}, "C44_GPa": {"r²SCAN+rVV10": 42, "r²SCAN": 43, "PBEsol": 40, "LDA": 41, "HSE06": 46}, "sound_speed_along_c_km_per_s": {"r²SCAN+rVV10": 6.72, "r²SCAN": 6.72, "PBEsol": 6.57, "LDA": 6.74, "HSE06": 6.74}, "gap_eV": {"r²SCAN+rVV10": 2.13, "r²SCAN": 2.17, "PBEsol": 1.59, "LDA": 1.7, "HSE06": 3.38}, "lattice_constants_A": {"r²SCAN+rVV10": [3.264, 5.159], "r²SCAN": [3.271, 5.179], "PBEsol": [3.268, 5.182], "LDA": [3.228, 5.119], "HSE06": [3.278, 5.19]}, "what_explains_them_in_r²SCAN+rVV10": {"c_over_a": 1.581, "mean_u": 0.3855, "least_and_most_buckling_of_a_column_A": [0.45, 0.62], "volume_per_cation_site_A3": 23.79, "density_g_per_cm3": 4.651, "by_element": {"Zn": {"coordination": 4.0, "bond_A": 1.974, "bader_charge_e": 1.27, "born_charge_11_33_e": [2.01, 2.05], "shift_against_O_pm_per_MV_per_cm": 0.3, "shift_against_O_pm_per_percent_of_strain": 1.31}, "Mg": {"coordination": 4.0, "bond_A": 1.964, "bader_charge_e": 1.73, "born_charge_11_33_e": [1.88, 1.96], "shift_against_O_pm_per_MV_per_cm": 0.26, "shift_against_O_pm_per_percent_of_strain": 1.43}, "Ca": {"coordination": 4.0, "bond_A": 2.188, "bader_charge_e": 1.52, "born_charge_11_33_e": [2.22, 2.3], "shift_against_O_pm_per_MV_per_cm": 0.5, "shift_against_O_pm_per_percent_of_strain": 3.89}, "O": {"coordination": 3.9, "bond_A": 1.974, "bader_charge_e": -1.44, "born_charge_11_33_e": [-1.98, -2.03]}}, "effective_polar_frequency_11_33_per_cm": [441, 398], "ions'_part_of_the_permittivity_33": {"linear": 4.69, "between fields of ±1 MV/cm": 4.69}, "with_the_ions_clamped": {"e33_C_per_m2": -0.47, "C33_GPa": 282}, "ions'_part_of_e33_C_per_m2": {"linear": 2.02, "between strains of ±0.5%": 2.02}}}}, "changes": {"from": "ZnO with Mg on 33.3% of the cation sites, stress-free", "the wurtzite phase's static permittivity along c": {"r²SCAN+rVV10": 0.15, "r²SCAN": 0.13, "PBEsol": 0.09, "LDA": 0.12, "HSE06": 0.13, "methods_agree_on_the_sign": "yes"}, "the wurtzite phase's e33, in C/m²": {"r²SCAN+rVV10": 0.11, "r²SCAN": 0.09, "PBEsol": 0.09, "LDA": 0.1, "HSE06": 0.09, "methods_agree_on_the_sign": "yes"}, "the wurtzite phase's d33 with its plane clamped, in pm/V": {"r²SCAN+rVV10": 1.43, "r²SCAN": 1.24, "PBEsol": 1.26, "LDA": 1.35, "HSE06": 1.05, "methods_agree_on_the_sign": "yes"}, "the wurtzite phase's thickness coupling kt², in %": {"r²SCAN+rVV10": 2.8, "r²SCAN": 2.4, "PBEsol": 2.2, "LDA": 2.7, "HSE06": 2.0, "methods_agree_on_the_sign": "yes"}, "the wurtzite phase's C33, in GPa": {"r²SCAN+rVV10": -20, "r²SCAN": -18, "PBEsol": -17, "LDA": -20, "HSE06": -17, "methods_agree_on_the_sign": "yes"}}, "r²SCAN+rVV10_structure_of_the_wurtzite_phase": {"cell_A": [[9.791, 0.0, 0.0], [0.0, 11.305, 0.0], [0.0, 0.0, 10.317]], "fractional_positions": {"Zn": "0.9997 0.9992 0.9995; 0.1699 0.2469 0.9989; 0.0017 0.1635 0.2466; 0.0012 0.9985 0.4969; 0.1652 0.2512 0.5008; 0.0025 0.1606 0.7502; 0.1736 0.4158 0.7532; 0.1710 0.9200 0.2503; 0.0055 0.5011 0.5023; 0.0047 0.6708 0.7568; 0.1700 0.9194 0.7516; 0.3363 0.1684 0.2541; 0.5003 0.4175 0.2499; 0.5016 0.2515 0.5025; 0.3361 0.5010 0.0037; 0.4985 0.7509 0.0004; 0.5005 0.9167 0.2487; 0.4994 0.7504 0.4993; 0.4960 0.9157 0.7516; 0.8317 0.2471 0.0038; 0.6623 0.1656 0.2499; 0.6654 0.9978 0.5000; 0.8337 0.2421 0.4947; 0.6635 0.1609 0.7502; 0.6650 0.4999 0.0053; 0.8277 0.9198 0.2495; 0.6635 0.5036 0.4955; 0.8313 0.7503 0.5088; 0.6603 0.6699 0.7505; 0.8344 0.9197 0.7483", "Mg": "0.1683 0.4100 0.2482; 0.0011 0.4952 0.0020; 0.1712 0.7534 0.9952; 0.1678 0.7527 0.5086; 0.3332 0.0025 0.0013; 0.4999 0.2519 0.9988; 0.3340 0.0008 0.4984; 0.3336 0.1672 0.7483; 0.4950 0.4189 0.7504; 0.3368 0.6694 0.2515; 0.3324 0.4998 0.4990; 0.3348 0.6643 0.7503; 0.6670 0.0002 0.9976; 0.8324 0.4106 0.2537; 0.8292 0.7530 0.9912; 0.6622 0.6704 0.2478", "Ca": "0.9974 0.6711 0.2454; 0.8314 0.4128 0.7390", "O": "0.9995 0.9967 0.1923; 0.1691 0.2453 0.1911; 0.0031 0.1646 0.4388; 0.1679 0.4159 0.4393; 0.0029 0.9960 0.6891; 0.1660 0.2496 0.6934; 0.0000 0.1668 0.9427; 0.1696 0.4152 0.9456; 0.0000 0.4836 0.1912; 0.1843 0.7590 0.1842; 0.0007 0.6698 0.4591; 0.1690 0.9159 0.4428; 0.0182 0.5086 0.6938; 0.1712 0.7525 0.6995; 0.0007 0.6661 0.9541; 0.1684 0.9200 0.9426; 0.3363 0.0042 0.1925; 0.4995 0.2526 0.1898; 0.3341 0.1680 0.4463; 0.4984 0.4165 0.4418; 0.3341 0.0027 0.6895; 0.5005 0.2521 0.6957; 0.3365 0.1666 0.9390; 0.5003 0.4173 0.9417; 0.3318 0.5017 0.1966; 0.4985 0.7511 0.1920; 0.3304 0.6668 0.4437; 0.4987 0.9167 0.4410; 0.3336 0.5005 0.6893; 0.4957 0.7520 0.6908; 0.3342 0.6655 0.9404; 0.4987 0.9180 0.9437; 0.6634 0.0025 0.1884; 0.8318 0.2453 0.1965; 0.6632 0.1643 0.4413; 0.8344 0.4152 0.4505; 0.6634 0.9952 0.6920; 0.8331 0.2263 0.6839; 0.6648 0.1665 0.9425; 0.8317 0.4150 0.9540; 0.6691 0.5016 0.1989; 0.8136 0.7604 0.1800; 0.6677 0.6701 0.4390; 0.8329 0.9156 0.4426; 0.6477 0.5095 0.6849; 0.8331 0.7493 0.7016; 0.6639 0.6654 0.9424; 0.8330 0.9196 0.9393"}}, "run_times": ["one phase's search with PET-MAD, and its r²SCAN+rVV10 relaxations in our DFT code, 2 runs (96 atoms): 75 to 107 s each on 8 vCPUs (AMD EPYC).", "r²SCAN+rVV10 relaxations and responses to fields and strains, for 1 phase, in our DFT code (96 atoms): 3,863 s on 16 vCPUs (Intel Xeon).", "the phases relaxed again in r²SCAN, in our DFT code, with steps from PET-MAD (96 atoms): 47 s on 8 vCPUs (Intel Xeon).", "r²SCAN relaxations and responses to fields and strains, for 1 phase, in our DFT code (96 atoms): 4,593 s on 16 vCPUs (Intel Xeon Platinum 8488C).", "the phases relaxed again in PBEsol, in our DFT code, with steps from PET-MAD (96 atoms): 39 s on 8 vCPUs (Intel Xeon).", "PBEsol relaxations and responses to fields and strains, for 1 phase, in our DFT code (96 atoms): 2,948 s on 16 vCPUs (Intel Xeon).", "the phases relaxed again in LDA, in our DFT code, with steps from PET-MAD (96 atoms): 89 s on 8 vCPUs (Intel Xeon).", "LDA relaxations and responses to fields and strains, for 1 phase, in our DFT code (96 atoms): 1,626 s on 16 vCPUs (Intel Xeon).", "HSE06 relaxations and responses to fields and strains, for 1 phase, in our DFT code (96 atoms): 7,067 s on 16 vCPUs (AMD EPYC)."]}